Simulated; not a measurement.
{"material": "amorphous Si₂N₂O", "defect": "Sn in place of Si", "method": "These results are calculated by density functional theory, in the hybrid HSE06 unless a key names another functional. The film is modelled by 6 periodic cells, with no surface, which were chosen from 32 for a low energy, a wide gap and few dangling bonds. First the learned potential PET-MAD-S 1.6 quenched 1 from the melt at about 60 K/ps, with springs to keep hot anions from pairing; learned NEP potentials quenched 5 from the melt at about 4 K/ps and a chosen density, with springs against gas molecules, and the learned PET-MAD-S 1.6 annealed those. r²SCAN then aged each by keeping whichever of over 100 local disturbances lowered it, and r²SCAN+rVV10 relaxed it to zero stress. Plain r²SCAN then relaxed its atoms once more. Each site is a random Si atom of a cell. The film only relaxes about the defect, and isn't melted or annealed with it, so an impurity that was there during growth may be bonded otherwise. Our plane-wave PAW DFT code relaxed each charge at fixed volume and spin, first in r²SCAN (500 eV) from distorted starts and from the neighbouring charges' structures, and then in HSE06 (450 eV) from the best of those, at the k-point (¼, ¼, ¼), with Γ too for the band edges. Spin–orbit coupling and zero-point motion are left out. Charged cells have Kumagai and Oba's correction, and vertical levels that of Gake et al., both in our own code, with the film's dielectric constants from perturbation theory in r²SCAN, at Γ in one to three of its cells.", "known_error": "In our tests, mostly on vacancies, H and main-group guests in oxides and nitrides, a site's thermodynamic level in HSE06 moved by 0.05 eV in VASP at the same structures (root mean square), by 0.2 in a cell four times as large, and by 0.2 with 60% more starts, which moved a mean of six sites by 0.1. Most hardly moved, and a few by 1 eV or more. Those starts moved HSE06's vertical levels by 0.4 eV, and formation energies in both HSE06 and r²SCAN by 0.2, apart from two sites in Si₃N₄. Where we compared them, HSE06's gaps of such cells lay from about 1.5 eV under measured ones (SiO₂ and AlN) to about 1 over (Nb₂O₅), so whether a level near an edge is in a real film's gap isn't settled.", "check_against_measurements": "We found no measured level of an identified defect in an amorphous nitride. In HSE06, eleven vertical levels in amorphous oxides were 0.9 eV from measured absorption, photoemission and detrapping energies (root mean square), which misses our bar of 0.6, though an absorption also has the attraction that these leave out. The error in a change was 1.2 eV, against 2.1 for predicting none. HSE06's thermodynamic levels in two silicate glasses failed against redox potentials in melts: under 80% of pairs were in order, and changes were worse than predicting none. A melt compensates each charge and these cells don't, and the errors follow the defect's charge, by about 1 eV for each unit.", "definitions": "A level is the Fermi level at which two relaxed charges are equal in energy, whatever barrier lies between them. A vertical level keeps the atoms of its first charge, and has no attraction between electron and hole. Each method's edges are its own highest filled and lowest empty levels of the same cell with nothing added. They can be tail states, and they and the film's own traps can lie on the miscoordinated atoms that a fast quench leaves. U is the level at which a charge gains an electron less that at which it loses one. It is given only at sites where every carrier is on or beside the defect, and the spin on the Sn changes in both steps with no bond between anions made or broken, so its mean needn't be the difference of the mean levels. A carrier counts as spread if under about half of it lies in a sphere of 15 atoms' volume. So small a cell can't hold a shallow, hydrogen-like state. A state with no unpaired electron is spin-restricted. Each method has its own state of each charge, which is the lowest that it found, except that one with a spread carrier has to be 0.7 eV lower to count, and one with a carrier trapped elsewhere 0.5 eV. Charges that weren't tried can be lower, as the film itself can trap further carriers. A bond is any contact within 0.45 Å of the covalent radii's sum that no third atom bridges at over 80°. Formation energies have the Fermi level at the method's own valence edge, and exchange atoms with grey Sn and Si. They leave out what the glass itself gained, where undoing the defect shows a gain. If the Sn held all the change, its formal valence would be the charge plus 4. An atom's spin or share is that in its Voronoi cell.", "charges_tried": ["+1", "0", "−1", "−2"], "site": "4 of 6", "place_angstrom": [9.83, 4.28, 7.47], "bonds_of_the_Si_that_was_there_in_r2scan": "O at 1.62, O at 1.63, N at 1.74, N at 1.77 Å", "the_host_cells_atoms_by_number_of_bonds_in_r2scan": {"N": {"2": 1, "3": 42, "4": 1}, "O": {"2": 21, "3": 1}, "Si": {"4": 43, "5": 1}}, "structure_before_relaxing_made_from_the_r2scan_host": {"lattice_angstrom": [[10.914, -0.054, 0.13], [-0.053, 10.966, 0.241], [0.13, 0.241, 10.804]], "positions_angstrom": {"N1": [7.07, 7.89, 7.65], "N2": [8.35, 8.56, 3.06], "N3": [9.15, 5.31, 3.82], "N4": [4.66, 2.95, 1.29], "N5": [0.16, 7.31, 9.92], "N6": [0.18, 7.77, 3.77], "N7": [9.4, 1.36, 2.13], "N8": [4.72, 7.59, 9.45], "N9": [7.15, 4.11, 5.3], "N10": [1.96, 6.48, 0.44], "N11": [10.13, 6.5, 1.86], "N12": [2.48, 6.41, 8.42], "N13": [0.32, 10.53, 9.38], "N14": [7.04, 9.57, 5.29], "N15": [10.69, 0.41, 7.08], "N16": [4.58, 2.88, 9.33], "N17": [0.65, 8.8, 1.21], "N18": [1.11, 5.06, 3.79], "N19": [4.57, 0.67, 7.57], "N20": [6.7, 1.43, 5.86], "N21": [6.26, 9.37, 9.93], "N22": [10.74, 10.15, 3.73], "N23": [9.74, 8.45, 8.15], "N24": [2.72, 9.41, 2.91], "N25": [6.81, 4.29, 10.28], "N26": [9.08, 0.67, 4.9], "N27": [0.22, 2.04, 4.36], "N28": [8.83, 8.58, 10.92], "N29": [4.14, 2.86, 6.56], "N30": [2.09, 1.67, 8.58], "N31": [4.63, 4.91, 4.65], "N32": [6.81, 4.12, 2.55], "N33": [9.22, 5.74, 6.67], "N34": [9.28, 2.9, 6.58], "N35": [4.42, 7.42, 1.33], "N36": [1.86, 0.17, 0.3], "N37": [9.03, 4.03, 0.93], "N38": [4.16, 11.0, 5.42], "N39": [3.83, 0.69, 2.48], "N40": [4.1, 5.25, 10.42], "N41": [7.07, 0.14, 3.15], "N42": [5.15, 9.08, 3.41], "N43": [2.75, 3.19, 3.56], "N44": [4.99, 5.14, 7.8], "O45": [4.12, 9.87, 0.55], "O46": [9.26, 8.27, 5.68], "O47": [2.71, 5.19, 6.16], "O48": [7.08, 1.91, 0.96], "O49": [8.5, 10.62, 9.13], "O50": [2.2, 10.32, 7.25], "O51": [0.53, 4.55, 7.42], "O52": [0.39, 3.21, 2.02], "O53": [0.66, 7.03, 6.59], "O54": [3.16, 6.91, 3.8], "O55": [2.4, 3.08, 10.89], "O56": [7.64, 10.5, 0.95], "O57": [7.62, 6.35, 1.67], "O58": [9.33, 3.99, 8.99], "O59": [6.92, 3.19, 7.84], "O60": [5.27, 2.46, 3.88], "O61": [7.24, 6.82, 5.12], "O62": [8.61, 6.26, 9.69], "O63": [4.64, 9.01, 7.33], "O64": [10.91, 2.27, 10.65], "O65": [2.31, 8.95, 9.78], "O66": [3.49, 5.1, 2.18], "Si67": [10.14, 1.57, 5.9], "Si68": [4.92, 8.69, 10.79], "Si69": [10.18, 0.81, 3.57], "Si70": [3.12, 10.66, 1.51], "Si71": [10.1, 2.67, 1.21], "Si72": [4.06, 10.4, 3.85], "Si73": [8.49, 4.71, 10.17], "Si74": [4.24, 4.56, 6.29], "Si75": [7.34, 8.14, 6.09], "Si76": [5.95, 3.99, 4.05], "Si77": [0.45, 7.12, 0.78], "Si78": [3.76, 2.05, 8.1], "Si79": [3.02, 5.13, 3.75], "Si80": [7.46, 0.29, 4.84], "Si81": [9.49, 7.61, 9.65], "Si82": [1.08, 3.31, 3.5], "Si83": [1.27, 9.93, 10.63], "Si84": [4.96, 1.43, 6.0], "Si85": [6.85, 9.4, 3.58], "Si86": [3.91, 3.59, 10.72], "Si87": [3.82, 10.33, 7.02], "Si88": [7.53, 2.85, 6.39], "Si89": [4.01, 2.37, 2.79], "Si90": [1.83, 7.37, 9.63], "Si91": [4.12, 6.09, 8.93], "Si92": [8.19, 5.49, 5.26], "Si93": [9.91, 10.19, 8.44], "Si94": [7.82, 0.76, 1.75], "Si95": [9.74, 8.76, 4.12], "Si96": [0.96, 9.08, 2.88], "Si97": [5.79, 8.5, 8.45], "Si98": [8.3, 4.97, 2.28], "Si99": [8.69, 7.56, 1.66], "Si100": [5.88, 3.93, 8.82], "Si101": [3.5, 6.02, 0.91], "Si102": [1.57, 5.78, 7.13], "Si103": [6.31, 3.32, 1.07], "Si104": [1.55, 1.88, 10.25], "Si105": [3.93, 7.98, 2.88], "Si106": [10.0, 7.32, 6.88], "Si107": [7.79, 9.88, 10.4], "Si108": [1.26, 0.34, 7.84], "Si109": [10.73, 6.05, 3.49], "Sn110": [9.83, 4.28, 7.47]}}, "gap_in_hse06_ev": 4.78, "gap_in_r2scan_ev": 3.81, "levels": [{"charges": "+1/0", "above_valence_edge_in_hse06_ev": 0.32, "below_conduction_edge_in_hse06_ev": 4.46, "above_valence_edge_in_r2scan_ev": -0.19, "notes_on_hse06": ["Here a carrier lies mainly on the film's atoms beyond the defect's first neighbours at charge +1, in a trap that the film has anyway or that the defect made."]}, {"charges": "0/−1", "above_valence_edge_in_hse06_ev": 3.58, "below_conduction_edge_in_hse06_ev": 1.2, "above_valence_edge_in_r2scan_ev": 2.76}, {"charges": "−1/−2", "above_valence_edge_in_hse06_ev": 3.11, "below_conduction_edge_in_hse06_ev": 1.67, "above_valence_edge_in_r2scan_ev": 2.51}, {"charges": "0/−2", "above_valence_edge_in_hse06_ev": 3.34, "below_conduction_edge_in_hse06_ev": 1.44, "above_valence_edge_in_r2scan_ev": 2.64}], "vertical_levels": [{"from_charge": "0", "to_charge": "−1", "above_valence_edge_in_hse06_ev": 5.1, "below_conduction_edge_in_hse06_ev": -0.32, "notes_on_hse06": ["Here it lies within the conduction band."]}, {"from_charge": "−1", "to_charge": "0", "above_valence_edge_in_hse06_ev": 1.75, "below_conduction_edge_in_hse06_ev": 3.03}, {"from_charge": "−1", "to_charge": "−2", "above_valence_edge_in_hse06_ev": 4.87, "below_conduction_edge_in_hse06_ev": -0.09, "notes_on_hse06": ["Here it lies within the conduction band."]}, {"from_charge": "−2", "to_charge": "−1", "above_valence_edge_in_hse06_ev": 1.59, "below_conduction_edge_in_hse06_ev": 3.19}], "u_by_charge_in_hse06_ev": {"−1": -0.47}, "states_in_hse06": [{"charge": "+1", "unpaired_electrons": 1, "carriers": "some trapped elsewhere in the film", "lowest_of_the_charges_tried_at_fermi_levels": "below 0.32 eV", "formation_energy_in_r2scan_ev": 4.35, "correction_included_in_hse06_ev": 0.43, "bonds_of_the_added_Sn": "O at 1.90, O at 1.92, N at 1.99, N at 2.04 Å", "atoms_with_most_spin": [{"atom": "N1", "spin": 0.67, "from_the_added_atom_angstrom": 4.6, "bonds": "Si at 1.67, Si at 1.70 Å"}, {"atom": "N23", "spin": 0.21, "from_the_added_atom_angstrom": 4.3, "bonds": "Si at 1.74, Si at 1.76, Si at 1.82 Å"}], "unpaired_electrons_tried_in_either_method": [1], "starts": {"HSE06": 3, "r²SCAN": 15}, "largest_force_ev_per_angstrom": 0.015, "relaxed_positions_of_atoms_that_moved_over_0.15_angstrom": {"N12": [2.61, 6.58, 8.4], "N33": [9.2, 5.87, 6.59], "N34": [9.2, 2.69, 6.52], "O47": [2.77, 5.33, 6.13], "O51": [0.83, 4.63, 7.66], "O58": [9.27, 3.65, 9.3], "O62": [8.76, 6.11, 9.62], "Si75": [7.48, 8.2, 6.04], "Si102": [1.69, 5.9, 7.17]}}, {"charge": "0", "unpaired_electrons": 0, "lowest_of_the_charges_tried_at_fermi_levels": "above 0.32 eV and below 3.34 eV", "formation_energy_in_r2scan_ev": 4.16, "bonds_of_the_added_Sn": "O at 1.91, O at 1.92, N at 1.99, N at 2.02 Å", "unpaired_electrons_tried_in_either_method": [0], "starts": {"HSE06": 1, "r²SCAN": 14}, "largest_force_ev_per_angstrom": 0.009, "relaxed_positions_of_atoms_that_moved_over_0.15_angstrom": {"N12": [2.59, 6.57, 8.4], "N33": [9.19, 5.89, 6.58], "N34": [9.19, 2.71, 6.51], "O51": [0.82, 4.62, 7.65], "O58": [9.26, 3.65, 9.28], "O62": [8.78, 6.12, 9.6], "Si102": [1.67, 5.89, 7.16]}}, {"charge": "−1", "unpaired_electrons": 1, "carriers": "on or beside the defect", "formation_energy_in_r2scan_ev": 6.93, "correction_included_in_hse06_ev": 0.12, "bonds_of_the_added_Sn": "O at 1.98, O at 2.01, N at 2.07, N at 2.17 Å", "atoms_with_most_spin": [{"atom": "Sn110", "spin": 0.46}, {"atom": "O51", "spin": 0.17, "from_the_added_atom_angstrom": 2.0, "bonds": "Si at 1.60, Sn at 2.01 Å"}, {"atom": "N34", "spin": 0.16, "from_the_added_atom_angstrom": 2.1, "bonds": "Si at 1.66, Si at 1.67, Sn at 2.07 Å"}], "unpaired_electrons_tried_in_either_method": [1], "starts": {"HSE06": 1, "r²SCAN": 14}, "largest_force_ev_per_angstrom": 0.012, "relaxed_positions_of_atoms_that_moved_over_0.15_angstrom": {"N5": [0.28, 7.48, 9.91], "N8": [4.93, 7.6, 9.54], "N12": [2.73, 6.8, 8.37], "N26": [9.08, 0.48, 4.84], "N33": [9.3, 5.8, 6.57], "N34": [9.09, 2.59, 6.49], "O51": [0.79, 5.1, 8.23], "O58": [9.24, 3.69, 9.12], "O62": [8.81, 6.15, 9.67], "O65": [2.45, 9.07, 9.9], "Si67": [10.09, 1.41, 5.87], "Si90": [1.96, 7.52, 9.66], "Si102": [1.7, 6.02, 7.29], "Sn110": [10.22, 4.05, 7.45]}}, {"charge": "−2", "unpaired_electrons": 0, "carriers": "on or beside the defect", "lowest_of_the_charges_tried_at_fermi_levels": "above 3.34 eV", "formation_energy_in_r2scan_ev": 9.43, "correction_included_in_hse06_ev": 0.72, "bonds_of_the_added_Sn": "O at 2.04, N at 2.13, O at 2.28, N at 2.32 Å", "other_minima": [{"uncorrected_energy_over_this_in_hse06_ev": 0.31, "unpaired_electrons": 0}], "unpaired_electrons_tried_in_either_method": [0, 2], "starts": {"HSE06": 2, "r²SCAN": 19}, "largest_force_ev_per_angstrom": 0.017, "relaxed_positions_of_atoms_that_moved_over_0.15_angstrom": {"N1": [7.19, 7.97, 7.67], "N5": [0.28, 7.57, 9.98], "N8": [4.95, 7.6, 9.53], "N12": [2.71, 6.79, 8.41], "N26": [9.07, 0.49, 4.84], "N33": [9.4, 5.75, 6.43], "N34": [9.1, 2.61, 6.49], "O47": [2.61, 5.26, 6.36], "O51": [0.3, 6.08, 7.89], "O53": [0.96, 7.49, 6.2], "O58": [9.28, 3.74, 9.09], "O62": [8.8, 6.17, 9.71], "O65": [2.47, 9.07, 9.92], "Si67": [10.07, 1.42, 5.88], "Si75": [7.56, 8.15, 6.11], "Si90": [1.94, 7.52, 9.71], "Si102": [1.72, 6.37, 7.13], "Si106": [10.31, 7.13, 6.93], "Sn110": [10.46, 3.95, 7.44]}}]}